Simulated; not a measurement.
{"formula": "Ba2Mg9Al3", "space_group": "C2/c", "property": "relaxed structure and formation energy", "method": {"name": "r²SCAN", "program": "dft", "known_error": "On alloys and other crystals with few anions or none in our tests, it missed measured formation enthalpies by 0.05 eV per atom and volumes by 1.5% on average. Its competing phases and elements may have used any of our builds. Put on one zero, their energies agreed within 0.13 meV per atom in nine of ten, but about one magnetic run in fifty ended in another state."}, "notes": ["A learned potential took the relaxation's first steps, and DFT finished it. No distortion of lower symmetry was looked for, except any that an order of spins or orbitals brings, so the crystal may be unstable against one.", "The hull is built from a list of measured and predicted phases of these elements, in the same method. Most of those were relaxed by a learned potential and then loosely by DFT, which in a few left the potential's cell as it was.", "The states at the Fermi level are averaged over about 0.1 eV.", "A label such as Mg1 counts that element's sites, in the structure's order.", "The formation energy is relative to bcc Ba, hcp Mg and fcc Al.", "Our list of phases has no other structure of this formula, so none was compared."], "values": {"formation_energy_eV_per_atom": -0.109, "energy_above_hull_meV_per_atom": 20, "cohesive_energy_eV_per_atom": 2.27, "band_gap_eV": 0.0, "states_at_fermi_level_per_eV_per_atom": 0.33, "unenhanced_sommerfeld_coefficient_mJ_per_K2_per_mol_of_atoms": 0.78, "density_g_per_cm3": 2.7, "volume_Å3_per_atom": 25.2, "magnetic_order": "none", "dimensions_of_bonding": 3, "is_polar": false, "nearest_neighbours_Å": {"Mg–Al": 2.9, "Mg–Mg": 2.97, "Ba–Mg": 3.46}, "neighbours": {"Ba": "11 Mg at 3.46 to 3.75 Å and 6 Al at 3.80 to 3.97 Å", "Mg1 and Mg4": "2 Al at 2.90 to 2.98 Å, 8 Mg at 3.03 to 3.57 Å and 2 Ba at 3.59 to 3.75 Å [distorted icosahedron]", "Mg2": "3 Al (1 at 2.98, 1 at 3.02 and 1 at 3.05 Å), 6 Mg at 3.06 to 3.55 Å and 3 Ba (1 at 3.49 and 2 at 3.50 Å)", "Mg3": "8 Mg at 2.97 to 3.57 Å, 3 Al (1 at 3.00, 1 at 3.09 and 1 at 3.10 Å) and 2 Ba at 3.65 and 3.73 Å", "Mg5": "3 Al at 2.99 Å, 5 Mg at 3.08 to 3.47 Å and 3 Ba (2 at 3.46 and 1 at 3.50 Å)", "Al1 and Al2": "8 Mg at 2.90 to 3.10 Å and 4 Ba at 3.80 to 3.97 Å"}, "lowest_mixture_of_other_formulas": [{"formula": "Ba2Mg17", "space_group": "R-3m", "share_of_atoms": 0.719, "formation_energy_eV_per_atom": -0.068, "structure_is_from": "the Materials Project"}, {"formula": "BaAl4", "space_group": "I4/mmm", "share_of_atoms": 0.206, "formation_energy_eV_per_atom": -0.28, "structure_is_from": "the Materials Project"}, {"formula": "Ba21Al40", "space_group": "P31m", "share_of_atoms": 0.076, "formation_energy_eV_per_atom": -0.298, "structure_is_from": "the Materials Project"}], "energy_above_that_mixture_meV_per_atom": 20}, "structure": {"cell": {"a": 15.304, "b": 8.751, "c": 11.674, "beta": 115.51}, "sites": [["Ba", "8f", 0.1686, 0.0854, 0.2456], ["Mg", "4e", 0, 0.377, 0.25], ["Mg", "8f", 0.0561, 0.0937, 0.9143], ["Mg", "8f", 0.0932, 0.4185, 0.0368], ["Mg", "8f", 0.0986, 0.326, 0.7424], ["Mg", "8f", 0.2193, 0.4205, 0.4257], ["Al", "4c", 0.25, 0.25, 0], ["Al", "8f", 0.0887, 0.2316, 0.4988]], "relaxed_in": "r²SCAN", "before_relaxation": {"source": "a calculated one from the Alexandria database", "space_group": "C2/c", "cell": {"a": 15.308, "b": 8.762, "c": 11.745, "beta": 115.39}, "sites": [["Ba", "8f", 0.1688, 0.0845, 0.2462], ["Mg", "4e", 0, 0.3761, 0.25], ["Mg", "8f", 0.0563, 0.093, 0.915], ["Mg", "8f", 0.0944, 0.418, 0.0414], ["Mg", "8f", 0.0993, 0.3248, 0.7436], ["Mg", "8f", 0.219, 0.42, 0.4249], ["Al", "4c", 0.25, 0.25, 0], ["Al", "8f", 0.0884, 0.2329, 0.4992]]}}, "notes_on_the_results": {"notes": ["No moments survive from a start with parallel spins."]}, "run_times": {"relaxation_and_ground_state": ["The learned potential PET-MAD, first guess at the structure, which DFT may not use (28 atoms): 10 s on 4 vCPUs (AMD EPYC).", "r²SCAN single point, 4 runs (28 atoms): from 8 s (48 k-points, light settings) to 20 s (144 k-points) on 16 vCPUs (AMD EPYC), summing to 62 s.", "r²SCAN relaxation (28 atoms, 60 k-points, 4 steps): 18 s on 16 vCPUs (AMD EPYC).", "r²SCAN single point with band energies (28 atoms, 72 k-points, bands at 113 k-points): 36 s on 16 vCPUs (AMD EPYC).", "Together these used 32 vCPU-minutes."]}}